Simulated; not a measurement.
{"formula": "Hf2FeAu", "space_group": "P4/mmm", "property": "altermagnetism and spin splitting", "method": {"name": "r²SCAN", "program": "dft", "known_error": "Its classing of a given order agreed with a second analysis for all 137 antiferromagnets in our tests, so it is as sure as the calculated order and structure."}, "notes": ["The values leave out spin–orbit coupling.", "The remaining notes are on the crystal's structure and ground state.", "r²SCAN puts the magnetic metals Cr, Fe and Co too low in energy beside many of their compounds, so one that has been made can seem unstable, most of all where that element is among its competing phases.", "r²SCAN can give a metal moments that are too large, or that the real one lacks, and can choose the wrong order."], "values": {"is_altermagnet": false, "largest_spin_moment_within_a_sphere_μB": 1.88}, "structure": {"cell": {"a": 3.234, "c": 6.78}, "sites": [["Hf", "2g", 0, 0, 0.2258], ["Fe", "1c", 0.5, 0.5, 0], ["Au", "1d", 0.5, 0.5, 0.5]], "relaxed_in": "r²SCAN", "starting_structure": "a calculated one from the Alexandria database"}, "ground_state": {"method": "r²SCAN", "program": "dft", "energy_above_hull_meV_per_atom": 75, "magnetic_order": "antiferromagnetic"}, "notes_on_the_results": {"notes": ["In the calculated order, spins are parallel out to 6.47 Å, and opposed in all of the Fe–Fe pairs at 6.78 Å and in none at 7.23 Å. The real crystal's pattern can be another.", "It isn't an altermagnet, since a translation takes one spin's atoms to the other's, which makes the two spins' bands the same at every k-point. None of the orders that were searched is one."]}}